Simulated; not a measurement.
{"guest": "I", "face": "Al₃Sc(111)", "about": "I in place of Sc, from the face inwards. That bears on whether it gathers at the face of a growing film of Al3Sc, or is buried in it. The face was cut from the crystal with a = 4.09 Å, with Al and Sc outermost.", "method": "Plane-wave PAW DFT in VASP 6.6.1, with its usual datasets at 450 eV. rev-vdW-DF2 made the structures, from the proposals of the learned potential PET-MAD. RPBE, BEEF-vdW and r²SCAN+rVV10 are single points on those, with all lengths scaled to each one's own lattice. The face is an ideal one, in a small cell with no other defect, and energies are electronic unless they say otherwise. The slab is Al54Sc18, 12.0 Å thick with its lowest 24 atoms held, in a cell of 0.87 nm² by 25.3 Å. Its k-mesh is 2×2 shifted for structures and 4×4 shifted for energies, which are extrapolated from a Gaussian smearing of 0.2 eV, and have a dipole correction. The slab's runs have no spin, and each state was tested for a magnet from one start in rev-vdW-DF2. Against rev-vdW-DF2's, lengths are +1.1% in RPBE, +0.1% in BEEF-vdW, -0.3% in r²SCAN+rVV10. The guest is counted from HI less ½ H2, in the gas, and the atom that it replaces from solid Sc, which needn't be in equilibrium with this compound.", "search": "One Sc atom was replaced in each of 3 of its planes. At each site, PET-MAD relaxed 32 starts up to 1.5 Å off the site, and DFT the lowest one or two that stayed within 2.4 Å of it and left the other atoms on theirs. Any structure in which whole planes of the film had slid was set aside, even if lower, since these values are for the unfaulted film. The guest may be lower between the atoms, on top of the face, or where a neighbour has filled the site, none of which is sought here, and nor is any barrier.", "known_errors": ["Our check against measurements, mostly quoted ones, had only lone atoms in pure metals, with no halogen and only two on a lattice site. It added the interstitials' zero-point energies. For the deepest H's energy against the enthalpy of solution in the bulk, in 14 cases (H), rev-vdW-DF2 was off by a mean 0.11 eV (24% of their mean size), and by 21% in the changes between them, which met our mark. The first figure is 42% in RPBE, 52% in BEEF-vdW and 23% in r²SCAN+rVV10. For the face's state against the deepest, beside the enthalpy of segregation, in 15 cases (C, S, Si and H), rev-vdW-DF2 was off by a mean 0.29 eV (23% of their mean size), and by 56% in the changes between them, which missed our mark. The first figure is 25% in RPBE, 25% in BEEF-vdW and 30% in r²SCAN+rVV10. Those on a lattice site were off by 0.70 eV (50%) and 0.75 eV (79%), against measurements that we had marked beforehand as weak.", "In random samples, the differences between a case's states and tops moved by a mean 0.01 eV (1% of their mean size) and at most 0.10 eV, in 174 cases, with two more k-points each way in rev-vdW-DF2. Lone atoms' formation energies then moved by a mean 0.01 eV (1% of their mean size) and at most 0.14 eV, in 171 cases. The Bader charges' grid wasn't tested.", "Our DFT code, a second code with its own datasets, differed on the energies between states and tops by a mean 0.02 eV (1% of their mean size) and at most 0.14 eV, in 122 cases, and in r²SCAN+rVV10 by a mean 0.02 eV (1% of their mean size) and at most 0.15 eV, in 122 cases. It didn't repeat the formation energies.", "On lattice sites, a larger slab moved those differences in rev-vdW-DF2 by a mean 0.11 eV (13% of their mean size) and at most 0.53 eV, in 18 cases, and the formation energies by a mean 0.09 eV (5% of their mean size) and at most 0.59 eV, in 20 cases.", "Between the atoms, a larger slab moved those differences in rev-vdW-DF2 by a mean 0.08 eV (4% of their mean size) and at most 0.37 eV, in 9 cases, and the formation energies by a mean 0.05 eV (4% of their mean size) and at most 0.20 eV, in 9 cases.", "With three times the starts, on the same potential, 1 of 119 states and 1 of 15 tops were new or over 0.05 eV lower."], "sites": [{"site_under_the_outermost_atoms_Å": 0.2, "the_guest_lies": "beside or over the vacancy, rather than in it", "formation_energy_eV": {"rev-vdW-DF2": 0.48, "RPBE": 0.95, "BEEF-vdW": 0.65, "r²SCAN+rVV10": 0.68, "range": "0.47 eV, 68% of their mean size", "signs": "agree"}, "energy_over_that_at_4.9_Å_eV": {"rev-vdW-DF2": -4.52, "RPBE": -4.59, "BEEF-vdW": -4.86, "r²SCAN+rVV10": -5.18, "range": "0.66 eV, 14% of their mean size", "signs": "agree"}, "in_rev-vdW-DF2": {"move_off_the_site_Å": 2.32, "height_over_the_clean_face's_outermost_atoms_Å": 1.74, "nearest_neighbours_Å": {"Al": [2.8, 2.8]}, "bader_charge_e": -0.71, "largest_move_of_a_film_atom_Å": 0.23, "it_and_its_neighbours_Å": "I 0.00 0.00 1.74; Al -0.66 1.94 -0.17; Al 2.01 0.40 -0.17"}}, {"site_under_the_outermost_atoms_Å": 2.6, "the_guest_lies": "beside or over the vacancy, rather than in it", "formation_energy_eV": {"rev-vdW-DF2": 2.97, "RPBE": 3.73, "BEEF-vdW": 3.51, "r²SCAN+rVV10": 3.79, "range": "0.82 eV, 23% of their mean size", "signs": "agree"}, "energy_over_that_at_4.9_Å_eV": {"rev-vdW-DF2": -2.04, "RPBE": -1.82, "BEEF-vdW": -2.0, "r²SCAN+rVV10": -2.07, "range": "0.25 eV, 13% of their mean size", "signs": "agree"}, "in_rev-vdW-DF2": {"move_off_the_site_Å": 1.34, "height_over_the_clean_face's_outermost_atoms_Å": -1.26, "nearest_neighbours_Å": {"Al": [2.91, 2.92, 2.96, 3.13, 3.13, 3.2, 3.21, 3.28, 3.28], "Sc": [3.3, 3.49, 3.49]}, "bader_charge_e": -0.88, "largest_move_of_a_film_atom_Å": 0.98, "it_and_its_neighbours_Å": "I 0.00 0.00 -1.26; Al 1.09 -1.66 0.87; Al -1.99 0.12 0.86; Al 1.07 1.86 0.78; Al 0.07 -2.81 -2.62; Al -2.48 -1.34 -2.62; Al 2.59 -1.34 -2.60; Al -2.46 1.57 -2.60; Al 2.56 1.57 -2.57; Al 0.07 3.00 -2.57; Sc -1.57 -2.71 -0.23; Sc 3.32 0.11 -0.21; Sc -1.58 2.94 -0.21"}}, {"site_under_the_outermost_atoms_Å": 4.9, "the_guest_lies": "in the site", "formation_energy_eV": {"rev-vdW-DF2": 5.0, "RPBE": 5.55, "BEEF-vdW": 5.51, "r²SCAN+rVV10": 5.86, "range": "0.86 eV, 16% of their mean size", "signs": "agree"}, "in_rev-vdW-DF2": {"move_off_the_site_Å": 0.79, "height_over_the_clean_face's_outermost_atoms_Å": -4.33, "nearest_neighbours_Å": {"Al": [2.69, 2.72, 2.72, 2.73, 3.04, 3.05, 3.08, 3.22], "Sc": [3.18]}, "bader_charge_e": -1.3, "largest_move_of_a_film_atom_Å": 0.47, "it_and_its_neighbours_Å": "I 0.00 0.00 -4.33; Al 0.09 1.54 -2.13; Al 0.12 -1.63 -2.16; Al 2.11 1.54 -5.07; Al 2.09 -1.60 -5.05; Al -0.60 2.92 -4.93; Al -2.37 -0.03 -2.40; Al -0.60 -2.97 -4.90; Sc 2.67 -0.04 -2.60; Al 1.15 -0.03 -7.34"}}], "doubts": ["Some of these results are doubtful; see the notes after them."], "notes_on_the_results": {"doubts": ["The state at 2.6 Å isn't the lowest that was found. A structure with one of the film's atoms moved by over 1.5 Å lies 0.92 eV lower, in rev-vdW-DF2 on the structures' mesh, and such structures weren't sought for themselves."]}, "run_times": ["rev-vdW-DF2 single points on a crystal at several volumes in VASP, 2 runs (2 to 4 atoms): 396 to 442 s each on 16 vCPUs (AMD EPYC).", "RPBE single points on a crystal at several volumes in VASP, 2 runs (2 to 4 atoms): 30 to 56 s each on 16 vCPUs (AMD EPYC).", "BEEF-vdW single points on a crystal at several volumes in VASP, 2 runs (2 to 4 atoms): 408 to 589 s each on 16 vCPUs (AMD EPYC).", "r²SCAN+rVV10 single points on a crystal at several volumes in VASP, 2 runs (2 to 4 atoms): 170 to 231 s each on 16 vCPUs (AMD EPYC).", "a search with the learned potential PET-MAD, 4 runs (72 atoms): 62 to 98 s each on 16 vCPUs (AMD EPYC, Intel Xeon).", "rev-vdW-DF2 relaxation of a slab in VASP, with the learned potential PET-MAD choosing the steps, 8 runs (72 atoms): 397 to 1,075 s each on 16 vCPUs (AMD EPYC).", "rev-vdW-DF2 single point on a slab in VASP, with Bader's charges by critic2, 5 runs (72 atoms): 523 to 652 s each on 16 vCPUs (AMD EPYC, Intel Xeon).", "RPBE, BEEF-vdW and r²SCAN+rVV10 single points on a slab in VASP, 4 runs (72 atoms): 2,569 to 4,496 s each on 16 vCPUs (AMD EPYC, Intel Xeon).", "rev-vdW-DF2 test for spin in VASP, 4 runs (72 atoms): 705 to 1,406 s each on 16 vCPUs (AMD EPYC, Intel Xeon).", "rev-vdW-DF2 relaxation of a molecule, and its single points in four functionals, in VASP, 2 runs (2 atoms): 132 to 291 s each on 16 vCPUs (AMD EPYC, Intel Xeon)."]}